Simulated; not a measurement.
{"formula": "Ni2GeTe", "space_group": "Pmmn", "property": "orbital make-up of the electronic states", "method": {"name": "r²SCAN, with Löwdin's projections of the states", "program": "our DFT code", "known_error": "In our tests on 61 crystals, our DFT code and VASP agreed within 0.05 eV on a centre and 1 point on a share nine times in ten, but another choice of orbitals often changes a share by 10 to 60% of itself, and typically moves a centre by 0.1 eV, or by 0.3 for an early metal's d and 0.7 for a metal's p."}, "notes": ["Our DFT code projects the states on free atoms' orbitals, made orthogonal by Löwdin's method, and our own script averages over energy, so counts and shares are approximate.", "A shell's centre is the mean energy of the middle 80% of its filled states, over all its element's atoms, and its marks are the means around their 10% and 90% points. Its count includes its share of the bonds, so a formally empty shell has one too.", "Energies are from the Fermi level, and states are counted down to −12 eV, or −17 for Ge 4s, Ge 4p, Te 5s and Te 5p. A shell may have gaps between its marks, so its centre is a mean and needn't be a level. Weight in a distant band can pull a mark far out, and the centre too.", "Densities of states are of both spins, and are converged to about 5%, except beside narrow peaks and in dips. Those at the Fermi level are averaged over about 0.1 eV, so beside a steep edge they take in its tail.", "The rest of the states lies in shells that aren't named, such as most elements' outer s, or in no orbital, as between the atoms. Most metals' empty p shells aren't projected on, so their neighbours' counts and shares take in part of that weight.", "These states are calculated without spin–orbit coupling, which would split Te 5p."], "structure": {"origin_choice": 2, "cell": {"a": 3.845, "b": 5.068, "c": 6.527}, "sites": [["Ni", "4e", 0.25, 0.507, 0.2302], ["Ge", "2a", 0.25, 0.25, 0.9195], ["Te", "2b", 0.25, 0.75, 0.5995]], "relaxed_in": "r²SCAN", "starting_structure": "a calculated one from the Open Quantum Materials Database"}, "values": {"filled_shells": {"Ni 3d": {"electrons_per_atom": 8.9, "centre_eV": -2.28, "lower_mark_eV": -4.0, "upper_mark_eV": -1.0}, "Ge 4s": {"electrons_per_atom": 1.6, "centre_eV": -9.03, "lower_mark_eV": -10.6, "upper_mark_eV": -4.6}, "Ge 4p": {"electrons_per_atom": 2.9, "centre_eV": -3.78, "lower_mark_eV": -7.5, "upper_mark_eV": -1.2}, "Te 5s": {"electrons_per_atom": 1.8, "centre_eV": -12.5, "lower_mark_eV": -14.1, "upper_mark_eV": -6.4}, "Te 5p": {"electrons_per_atom": 4.2, "centre_eV": -4.7, "lower_mark_eV": -7.3, "upper_mark_eV": -1.3}}, "states_at_the_fermi_level_per_eV_per_atom": 0.48, "mean_states_per_eV_per_atom_in_ranges_from_the_fermi_level": {"−1.5 to 0 eV": 0.78, "−0.3 to 0 eV": 0.46, "0 to 0.3 eV": 0.52, "0 to 1.5 eV": 0.45}, "shares_at_the_fermi_level_percent": {"Ni 3d": 54, "Te 5p": 18, "Ge 4p": 16, "Ge 4s": 4, "Te 5s": 2, "the rest": 5}, "states_at_the_fermi_level_per_eV_per_atom_of_its_element": {"Ni 3d": 0.52, "Ge 4s": 0.077, "Ge 4p": 0.31, "Te 5s": 0.043, "Te 5p": 0.35}}, "ground_state": {"method": "r²SCAN", "program": "our DFT code", "energy_above_hull_meV_per_atom": 85, "magnetic_order": "none"}, "notes_on_the_results": {"notes": ["Within 1.5 eV of the Fermi level the density of states, per eV and atom and averaged over about 0.1 eV, is highest (2.27) at the lower end of that range. Within 1.5 eV of the Fermi level it is lowest (0.33) at +0.85 eV.", "The remaining notes are on the crystal's structure and ground state.", "The crystal's relaxation began in space group P2_1/m with 8 atoms in the primitive cell, and ended within 0.03 Å of the higher symmetry of space group Pmmn."]}, "run_times": {"this_property": ["Our DFT code, r²SCAN single point with density of states (8 atoms, 378 k-points, 2,210-point k-mesh for the density of states): 37 s on 16 vCPUs (AMD EPYC)."]}}